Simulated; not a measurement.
{"material": "A monolayer of CuSbP₂Se₆, of CuInP₂S₆'s type", "series": ["Monolayers of CuInP₂S₆'s type, with X, Sb and Se: the element X changes", "Monolayers of CuInP₂S₆'s type, with Cu, X and Se: the element X changes", "Monolayers of CuInP₂S₆'s type, with Cu, Sb and X: the element X changes"], "method": "Plane-wave PAW DFT in VASP, with static nuclei and a dipole correction, for a free-standing layer. It's relaxed in r²SCAN+rVV10 at 600 eV and 6×6 k-points, and everything is relaxed again in each of r²SCAN, PBEsol and LDA. The polar form's lattice is relaxed. HSE06 gives single points on the r²SCAN+rVV10 structures, at 450 eV and 3×3 k-points. Levels are generalised Kohn–Sham ones, on the mesh and the lines of symmetry, or for HSE06 on its mesh and at the main method's edges and valleys. Spin–orbit coupling is left out unless it's named, and starts with spin were tried in r²SCAN+rVV10. The layer's type of structure is assumed, and it may never have been made in that form. The polar form is tested by shaking it and relaxing it again without symmetry, in one cell. A reversal is the same in every cell, on the polar form's lattice. Its path is a climbing-image elastic band without symmetry, by way of the lowest of several forms that lie midway between the polarities. Any other of those that lies under that band's top gets a band too, and the lowest top, to within 1%, is the barrier. It's tested for a lower way beside it, by its curvatures or, if it's a midway form, by a shake. HSE06's barrier is only the highest of its energies at the summits and wells of r²SCAN+rVV10's path, and not its own saddle's. Real layers switch by nuclei and moving walls, so the barrier gives no coercive field or Curie temperature. The FFT grids are set by hand, so that compared runs share them, and VASP warns wherever one is under its accurate size.", "definitions": "The cell is hexagonal, with 10 atoms. The polar shift is the height of the mobile ion (Cu or Ag) over the middle of the chalcogens' two planes. The potential's step is the electrostatic potential in the vacuum above less that below, and so is positive where the dipole points up. An electron's vacuum level is that much higher below than above. The polarisation is the dipole per area, which is ε₀ times the step. The barrier is the top of the path over the polar form, with that form's lattice held.", "known_errors": ["Against measurements, r²SCAN+rVV10's mean absolute error, as a share of their mean, is 0.4% for lattice constants (16 values; 8% in changes between like cases, with 15 of 16 the right way; mark met); 21% for polar displacements in the types of NbOI₂ and CuInP₂S₆ (8 values, mostly too low; 33% in changes between like cases, with 5 of 5 the right way; mark missed); 5% for the metals' pairing in NbOI₂'s type (3 values, mostly too high; 16% in changes between like cases, with 3 of 3 the right way; mark met); and it's right on whether one cell is polar, antipolar or centred for 17 of 17 compounds (mark met). The marks are our own, and were set beforehand. Nearly all those measurements are of bulk crystals, and some at room temperature. They don't include the lattices of SnS, SnSe, GeS or GeSe, on which the methods differ far more.", "Polarisations and barriers weren't checked against measurements. In an early sample of these monolayers, r²SCAN+rVV10's barriers differ from the RPA's by 4.6% (4 cases, mostly above, and 8% at worst). A barrier depends steeply on the lattice. Repeats with other shakes and four times the search found no lower form, and moved the relaxed barriers by up to 0.2 meV a cell in SnS, GeSe and In₂Se₃, and 2.5 meV (0.9%) in CuInP₂S₆.", "In an early sample, Quantum ESPRESSO differs from VASP by 0.1% (2 cases, mostly below, and 0.8% at worst) in the polarisation, and 3.0% (2 cases, and 47% at worst) in the barrier. Each such percentage is the sum of the differences' sizes over the sum of the values'. A later case can differ by more than the sample's worst.", "Band edges and gaps weren't checked against measurements. These methods' gaps, HSE06's included, are usually under a free layer's quasiparticle gap."], "verdict": {"r²SCAN+rVV10": "The polar form is a local minimum.", "r²SCAN": "The polar form is a local minimum.", "PBEsol": "The polar form is a local minimum.", "LDA": "The polar form is a local minimum.", "methods_agree_on_whether_it_has_a_stable_polar_form": "yes", "lower_forms": "Another form, listed below or met on the path of reversal, lies under it by at least 73 meV a cell in r²SCAN+rVV10, 102 meV a cell in PBEsol and 105 meV a cell in LDA."}, "form_relaxed_from_a_polar_start": {"r²SCAN+rVV10": {"lattice_A": [6.517], "thickness_A": 3.56, "polar_shift_A": 1.272}, "r²SCAN": {"lattice_A": [6.56], "thickness_A": 3.58, "polar_shift_A": 1.335}, "PBEsol": {"lattice_A": [6.449], "thickness_A": 3.49, "polar_shift_A": 1.212}, "LDA": {"lattice_A": [6.388], "thickness_A": 3.45, "polar_shift_A": 1.214}, "r²SCAN+rVV10_bonds_A": ["Sb: 3 Se at 2.83, 3 Se at 2.96", "Cu: 3 Se at 2.35"], "polarisation_pC_per_m": {"r²SCAN+rVV10": 2.35, "r²SCAN": 2.0, "PBEsol": 3.13, "LDA": 3.22, "HSE06": 2.28}, "potential's_step_V": {"r²SCAN+rVV10": 0.265, "r²SCAN": 0.226, "PBEsol": 0.354, "LDA": 0.363, "HSE06": 0.258}, "gap_eV": {"r²SCAN+rVV10": 1.495, "r²SCAN": 1.511, "PBEsol": 1.058, "PBEsol with spin–orbit coupling": 1.006, "LDA": 1.035, "HSE06": 1.981}, "valence_and_conduction_edges_against_the_vacuum_above_eV": {"r²SCAN+rVV10": [-5.444, -3.949], "r²SCAN": [-5.479, -3.969], "PBEsol": [-5.214, -4.156], "PBEsol with spin–orbit coupling": [-5.174, -4.168], "LDA": [-5.359, -4.324], "HSE06": [-5.737, -3.756]}, "their_places": {"r²SCAN+rVV10": ["0.57 of the way from Γ to M", "Γ"], "PBEsol with spin–orbit coupling": ["0.53 of the way from Γ to M", "Γ"], "HSE06": ["0.57 of the way from Γ to M", "Γ"]}}, "other_forms'_energies_on_that_lattice_meV_per_cell": {"with no polar shift": {"r²SCAN+rVV10": 99.68, "r²SCAN": 150.0, "PBEsol": 41.01, "LDA": 39.36, "HSE06": 85.03}, "with the mobile ion in the middle plane, moved towards the other metal": {"r²SCAN+rVV10": 8.26, "r²SCAN": 39.82, "PBEsol": -23.3, "LDA": -9.8}, "with the mobile ion in the middle plane, moved towards the phosphorus": {"r²SCAN+rVV10": 87.15, "r²SCAN": 128.46, "PBEsol": 40.96, "LDA": "relaxes to no shift"}, "antipolar, with alternate rows of cells reversed": {"r²SCAN+rVV10": -50.7, "r²SCAN": 0.4, "PBEsol": -102.3, "LDA": -105.3}}, "other_forms'_energies_on_their_own_lattices_meV_per_cell": {"with no polar shift": {"r²SCAN+rVV10": 96.91, "r²SCAN": 145.22, "PBEsol": 41.12, "LDA": 39.38}}, "reversal_with_the_lattice_held": {"barrier_meV_per_cell": {"r²SCAN+rVV10": 65.47, "r²SCAN": 93.29, "PBEsol": 26.14, "LDA": 27.84, "HSE06": 64.6}, "deeper_well": "In PBEsol and LDA this path passes through a deeper well, out of which the climb is greater than the barrier.", "methods_agree_that_the_top_is_above_the_polar_form": "yes", "route": {"r²SCAN+rVV10": "By the form with the mobile ion in the middle plane, moved towards the other metal, with a top on each side of that.", "r²SCAN": "By the form with the mobile ion in the middle plane, moved towards the other metal, with a top on each side of that.", "PBEsol": "By the form with the mobile ion in the middle plane, moved towards the other metal, with a top on each side of that.", "LDA": "By the form with the mobile ion in the middle plane, moved towards the other metal, with a top on each side of that."}, "r²SCAN+rVV10_path": {"note": "The second half is the first one's image.", "distance_over_all_atoms_A": [0.0, 0.28, 0.63, 1.06, 1.36, 1.83, 2.21], "energy_meV_per_cell": [0.0, 18.4, 52.0, 57.8, 65.5, 39.5, 8.3], "polar_shift_A": [1.27, 1.04, 0.81, 0.52, 0.39, 0.16, 0.0], "potential's_step_V": [0.27, 0.28, 0.24, 0.16, 0.1, 0.06, 0.0], "bonds_at_the_top_A": ["Sb: 1 Se at 2.79, 1 Se at 2.85, 1 Se at 2.88, 1 Se at 2.95, 2 Se at 2.98", "Cu: 1 Se at 2.42, 1 Se at 2.43, 1 Se at 2.49, 1 Se at 2.82, 1 Se at 3.14, 1 Se at 3.44"], "largest_force_left_at_the_top_eV_per_A": 0.017}}, "other_forms_in_larger_cells": {"search": "The learned potential PET-MAD relaxed 96 shaken starts in cells of 1×1, 2×1 and 1×2, on the polar form's lattice. r²SCAN+rVV10 then roughly relaxed its lowest other forms, which can lead back to one that is listed above.", "r²SCAN+rVV10": [{"cell": "1×2", "energy_over_the_polar_form_meV_per_cell": -73.0, "space_group_within_0.1_A": "P2_1", "size_of_its_step_V": 0.0, "thickness_A": 3.96}, {"cell": "1×2", "energy_over_the_polar_form_meV_per_cell": -60.0, "space_group_within_0.1_A": "P1", "size_of_its_step_V": 0.01, "thickness_A": 4.29}]}, "r²SCAN+rVV10_structure_relaxed_from_a_polar_start": {"cell_A": [[5.6438, -3.2585, 0.0], [5.6438, 3.2585, 0.0], [0.0, 0.0, 18.0]], "fractional_positions": {"Cu": "0.3333 0.3333 0.5707", "Sb": "0.6667 0.6667 0.4849", "P": "0.0000 0.0000 0.5598; 0.0000 0.0000 0.4345", "Se": "0.9831 0.3306 0.5988; 0.6612 0.3018 0.4013; 0.6863 0.9831 0.5988; 0.0369 0.6612 0.4013; 0.3306 0.6863 0.5988; 0.3018 0.0369 0.4013"}}, "run_times": ["r²SCAN+rVV10 relaxation in VASP, 8 runs (10 atoms): 314 to 1,904 s each on 16 vCPUs (AMD EPYC, Intel Xeon).", "r²SCAN+rVV10 single point and bands in VASP (10 atoms): 279 s on 32 vCPUs (Intel Xeon).", "r²SCAN+rVV10 relaxation in VASP, 10 runs (10 to 20 atoms): 422 to 2,080 s each on 32 vCPUs (AMD EPYC).", "r²SCAN+rVV10 elastic band in VASP, 6 runs (10 atoms): 1,820 to 3,549 s each on 32 vCPUs (AMD EPYC).", "r²SCAN relaxation in VASP, 6 runs (10 atoms): 439 to 1,981 s each on 16 vCPUs (AMD EPYC, Intel Xeon).", "r²SCAN single point and bands in VASP (10 atoms): 131 s on 32 vCPUs (AMD EPYC).", "r²SCAN relaxation in VASP, 6 runs (10 to 20 atoms): 265 to 1,901 s each on 32 vCPUs (AMD EPYC, Intel Xeon).", "r²SCAN elastic band in VASP, 6 runs (10 atoms): 1,806 to 3,326 s each on 32 vCPUs (AMD EPYC).", "PBEsol relaxation in VASP, 3 runs (10 atoms): 332 to 1,113 s each on 8 vCPUs (AMD EPYC, Intel Xeon).", "PBEsol single point and bands in VASP (10 atoms): 184 s on 16 vCPUs (AMD EPYC).", "PBEsol single point and bands with spin–orbit coupling in VASP (10 atoms): 483 s on 32 vCPUs (AMD EPYC).", "PBEsol relaxation in VASP, 4 runs (10 atoms): 728 to 1,304 s each on 16 vCPUs (AMD EPYC).", "PBEsol elastic band in VASP, 3 runs (10 atoms): 1,834 to 2,577 s each on 32 vCPUs (AMD EPYC).", "PBEsol relaxation in VASP, 3 runs (20 atoms): 163 to 1,820 s each on 32 vCPUs (AMD EPYC, Intel Xeon).", "LDA relaxation in VASP, 3 runs (10 atoms): 333 to 1,156 s each on 8 vCPUs (Intel Xeon).", "LDA single point and bands in VASP (10 atoms): 345 s on 16 vCPUs (AMD EPYC).", "LDA relaxation in VASP, 4 runs (10 atoms): 524 to 780 s each on 16 vCPUs (AMD EPYC).", "LDA elastic band in VASP, 2 runs (10 atoms): 1,858 to 3,039 s each on 32 vCPUs (AMD EPYC, Intel Xeon).", "LDA relaxation in VASP, 3 runs (20 atoms): 137 to 1,827 s each on 32 vCPUs (AMD EPYC).", "HSE06 single point in VASP, 4 runs (10 atoms): 228 to 622 s each on 32 vCPUs (AMD EPYC, Intel Xeon).", "r²SCAN+rVV10 single points with spin in VASP (10 atoms): 384 s on 32 vCPUs (AMD EPYC).", "r²SCAN+rVV10 single points with spin in VASP (10 atoms): 585 s on 16 vCPUs (AMD EPYC).", "a search for other forms with the learned potential PET-MAD (20 atoms): 131 s on 16 vCPUs (AMD EPYC).", "r²SCAN+rVV10 single points in VASP (20 atoms): 456 s on 32 vCPUs (AMD EPYC)."]}